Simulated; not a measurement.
{"formula": "Co2Fe3P6TeO24", "space_group": "P1", "property": "Bader charges", "method": {"name": "r²SCAN+U (U = 2.3 eV on Co and 2.5 eV on Fe), with Bader's analysis of the density", "program": "our DFT code", "known_error": "In our tests on over 100 crystals, our DFT code's and VASP's mean charges of an element differed by 0.01 e in the median, and by about 0.3 e at most, in perchlorates, where our DFT code's match a calculation with all the electrons."}, "notes": ["Sites are numbered by element in the order of the structure's list, and are given only where an element's atoms differ by 0.05 e or more.", "A Bader charge is not an oxidation state: in a salt it's usually smaller, and in an alloy it also counts how the atoms share the space.", "Our own script averages the atoms' charges, and gives any maximum of the density on a bond between two like atoms of a non-metal or metalloid to those atoms.", "The values leave out spin–orbit coupling.", "The remaining notes are on the crystal's structure and ground state.", "In our tests on oxides, the gap in r²SCAN with a U missed measured ones by 0.5 eV on average, and was about as often too wide as too narrow.", "r²SCAN+U can choose the wrong magnetic order, or give one to a crystal that really has none.", "With a U, an order of the d orbitals can distort a crystal far more than it really does."], "caution": "The crystal's structure or ground state is in some doubt; see the notes after the results.", "values": {"mean_charges_e": {"Co": 1.52, "Fe": 2.07, "P": 3.89, "Te": 2.9, "O": -1.48}, "charges_of_unlike_sites_e": {"O1": -1.49, "O2": -1.51, "O3": -1.5, "O4": -1.5, "O5": -1.5, "O6": -1.49, "O7": -1.51, "O8": -1.5, "O9": -1.42, "O10": -1.5, "O11": -1.4, "O12": -1.5, "O13": -1.42, "O14": -1.5, "O15": -1.51, "O16": -1.4, "O17": -1.51, "O18": -1.42, "O19": -1.51, "O20": -1.4, "O21": -1.49, "O22": -1.51, "O23": -1.52, "O24": -1.5}, "mean_basin_volumes_Å3": {"Co": 10.8, "Fe": 7.5, "P": 2.8, "Te": 12.2, "O": 15.1}}, "structure": {"cell": {"a": 8.452, "b": 8.47, "c": 8.471, "alpha": 61.25, "beta": 61.28, "gamma": 61.28}, "sites": [["Co", "1a", 0, 0, 0], ["Co", "1a", 0.4941, 0.496, 0.4991], ["Fe", "1a", 0.1462, 0.1459, 0.1457], ["Fe", "1a", 0.3566, 0.3551, 0.3546], ["Fe", "1a", 0.8542, 0.8534, 0.8538], ["P", "1a", 0.0533, 0.7534, 0.4428], ["P", "1a", 0.2463, 0.5487, 0.9585], ["P", "1a", 0.4442, 0.0536, 0.753], ["P", "1a", 0.5493, 0.9578, 0.2466], ["P", "1a", 0.7532, 0.4432, 0.0538], ["P", "1a", 0.9598, 0.2456, 0.5492], ["Te", "1a", 0.6471, 0.645, 0.6463], ["O", "1a", 0.0757, 0.907, 0.2465], ["O", "1a", 0.0933, 0.7452, 0.93], ["O", "1a", 0.1124, 0.3151, 0.5126], ["O", "1a", 0.1905, 0.3888, 0.9906], ["O", "1a", 0.2429, 0.5889, 0.4454], ["O", "1a", 0.2467, 0.077, 0.9053], ["O", "1a", 0.3144, 0.512, 0.112], ["O", "1a", 0.3898, 0.9906, 0.1893], ["O", "1a", 0.4165, 0.5589, 0.7565], ["O", "1a", 0.4476, 0.2419, 0.5871], ["O", "1a", 0.4601, 0.9006, 0.6876], ["O", "1a", 0.5117, 0.1111, 0.3151], ["O", "1a", 0.5585, 0.7556, 0.4165], ["O", "1a", 0.5876, 0.446, 0.2418], ["O", "1a", 0.6056, 0.988, 0.8234], ["O", "1a", 0.6882, 0.4567, 0.9014], ["O", "1a", 0.7468, 0.9296, 0.0941], ["O", "1a", 0.7564, 0.4142, 0.56], ["O", "1a", 0.822, 0.6061, 0.9862], ["O", "1a", 0.9024, 0.6864, 0.4561], ["O", "1a", 0.907, 0.2471, 0.0769], ["O", "1a", 0.9328, 0.0918, 0.7457], ["O", "1a", 0.9843, 0.8225, 0.6056], ["O", "1a", 0.9936, 0.189, 0.3893]], "relaxed_in": "r²SCAN+U (U = 2.3 eV on Co and 2.5 eV on Fe)", "starting_structure": "a calculated one from the Materials Project"}, "ground_state": {"method": "r²SCAN+U", "program": "our DFT code", "energy_above_hull_meV_per_atom": 45, "magnetic_order": "ferrimagnetic", "kind_of_order_is_decided_in_this_method": false}, "notes_on_the_results": {"notes": ["The remaining notes are on the crystal's structure and ground state.", "The crystal's structure is within 0.1 Å of space group R3.", "The crystal's relaxation began in space group R3 with 36 atoms in the primitive cell, and didn't keep that symmetry.", "The magnetic order is undecided, since the lowest states are too close to rank with confidence."]}, "run_times": {"this_property": ["Our DFT code, r²SCAN+U single point with Bader charges (36 atoms, 144 k-points, spin-polarised): 5.3 min on 16 vCPUs (AMD EPYC)."]}}